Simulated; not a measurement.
{"material": "Cmcm ZrSi(001) on P6₃/mmc NbSe₂(0001)", "family": "joints between two conductors", "design": {"substrate": "NbSe2", "film": "ZrSi", "fit": 1}, "method": "One abrupt interface between two stoichiometric slabs in vacuum, at 0 K, with the film strained to the substrate. Indices are on the axes of each space group's standard setting. Each crystal was relaxed beforehand in r²SCAN+rVV10 in VASP. The learned potential PET-MAD ranked its faces and endings, and with D3 chose the arrangement, and but for magnetic metals and some other magnets set the film's thinning and inner displacements and each slab's far face, which DFT holds as they are. r²SCAN+rVV10 in our DFT code (PAW, 480 eV, dipole correction) relaxed up to 6 Å on each side of the interface, and the same atoms of each slab alone, for up to three pairs of endings. The values are those of the pair with the highest work of separation less the cost of its two cuts, which is the potential's less what the bare slabs gain in DFT.", "check_against_measurements": {"summary": "The works were compared with published values for 30 pairs. The 6 pairs of solid elements, whose values rest on estimated surface energies, were 0.27 J/m² off (root mean square), but the 24 of a metal on a carbide, nitride or boride, mostly measured as liquid drops and then raised by 28% (the median by which the solid metals' calculated surface energies exceed their liquids' measured surface tensions), were 1.3 J/m² too high on average, and their differences hardly beat predicting none (1.15 against 1.26 J/m²). The work functions of 41 faces, nearly all of elements, were 0.31 eV off, and 0.11 eV too low on average. Works between other compounds, and the distance, are unchecked. About a fifth of the library was added after this comparison: most of its magnets, ordered alloys and semimetals, every crystal of over 24 atoms, and those with Pr, Nd or a noble gas.", "properties": {"work of separation": {"bar": "missed, with an error in a change of 1.18 J/m², against a bar of 0.45 and 1.44 for predicting no change", "least_change_taken_as_resolved": "1.45 J/m²"}, "contact potential": {"bar": "missed, with an error in a change of 0.41 eV, against a bar of 0.30 and 0.82 for predicting no change", "least_change_taken_as_resolved": "0.45 eV"}}}, "warnings": ["Nothing tests how far the two crystals would react in time, or whether this interface could be grown. Other faces, endings or oxygen contents can give very different values."], "substrate": {"formula": "NbSe2", "space_group": "P6_3/mmc", "lattice_lengths_A": [3.467, 3.467, 12.687], "face": "(0001)", "cells_in_the_ending": 1, "outer_planes_before_relaxing": "Se, Nb at 1.7 Å", "on_the_relaxed_bare_face": "each element's outermost atom lies at a depth of 0.0 Å for Se and 1.7 Å for Nb", "bare_work_function_eV": 5.79}, "film": {"formula": "ZrSi", "space_group": "Cmcm", "lattice_lengths_A": [3.763, 9.933, 3.751], "face": "(001)", "cells_in_the_ending": 1, "outer_planes_before_relaxing": "ZrSi, ZrSi at 1.9 Å", "on_the_relaxed_bare_face": "each element's outermost atom lies at a depth of 0.0 Å for Si and 0.2 Å for Zr", "note": "The lattice lengths are the unstrained crystal's, and the bare levels the strained film's.", "bare_work_function_eV": 3.65}, "fit": "5 cells of ZrSi(001) on 9 of NbSe₂(0001), with [5-10] along [11-20], in 93.7 Å² and 124 atoms; the film is strained by +4.7% and −4.3% in the plane and +0.6% along its normal", "values": {"work_of_separation_J_per_m2": 1.52, "shortest_distance_across_A": 2.52, "contact_potential_eV": -2.14}, "standard_errors": {}, "definitions": {"work_of_separation_J_per_m2": "The energy to part the interface into two relaxed slabs, with the film still strained.", "shortest_distance_across_A": "The shortest distance between an atom of the substrate and one of the film.", "contact_potential_eV": "The film's work function less the substrate's, on the bare faces that join."}, "search": ["the learned potential PET-MAD, with D3's dispersion, relaxed 32 placings, and has a work of separation of 1.84 J/m² for this one", "NbSe₂ ends, before relaxing and in one cell of its face, in Se, Nb at 1.7 Å", "ZrSi ends, before relaxing and in one cell of its face, in ZrSi, ZrSi at 1.9 Å"], "other_endings": [], "bonding": "shortest distance across 2.52 Å (Si–Se, the film's atom first); contacts within 1.17 times their covalent radii and 0.7 Å of both atoms' shortest: Si–Se 1.1 per nm² at 2.52 Å, Zr–Se 10.7 per nm² at 2.66–3.11 Å", "structure": {"cell_A": [[10.4, 0.0, 0.0], [-5.2, 9.006, 0.0], [0.0, 0.0, 38.4]], "symbols": "Se Nb Se Se Nb Se Se Nb Se Se Nb Se Se Nb Se Se Nb Se Se Nb Se Se Nb Se Se Nb Se Se Nb Se Se Nb Se Se Nb Se Se Nb Se Se Nb Se Se Nb Se Se Nb Se Se Nb Se Se Nb Se Zr Si Zr Si Zr Si Zr Si Zr Si Zr Si Zr Si Zr Si Zr Si Zr Si Zr Si Zr Si Zr Si Zr Si Zr Si Zr Si Zr Si Zr Si Zr Si Zr Si Zr Si Zr Si Zr Si Zr Si Zr Si Zr Si Zr Si Zr Si Zr Si Zr Si Zr Si Zr Si Zr Si Zr Si Zr Si", "substrate_atoms": 54, "positions_from_the_learned_potential_A": [[-0.01, 2.0, 7.51], [10.39, 0.0, 9.17], [-0.01, 2.01, 10.82], [1.72, 1.01, 13.78], [0.03, 0.03, 15.47], [1.8, 1.1, 17.14], [-1.74, 5.0, 7.51], [8.66, 3.0, 9.17], [-1.74, 5.01, 10.82], [-0.01, 4.03, 13.74], [8.68, 2.96, 15.38], [-0.02, 4.0, 17.02], [-3.48, 8.01, 7.51], [6.93, 6.01, 9.17], [-3.47, 8.01, 10.82], [-1.73, 7.0, 13.73], [-3.45, 6.03, 15.39], [-1.76, 6.99, 17.11], [3.46, 2.0, 7.51], [3.46, 0.0, 9.17], [3.46, 2.01, 10.82], [5.22, 0.98, 13.77], [-1.75, 8.98, 15.39], [5.14, 1.03, 17.06], [1.72, 5.0, 7.51], [1.73, 3.0, 9.17], [1.73, 5.01, 10.82], [3.47, 4.06, 13.76], [1.74, 3.05, 15.38], [3.44, 3.97, 17.14], [-0.01, 8.01, 7.51], [-0.01, 6.01, 9.17], [-0.01, 8.01, 10.82], [1.76, 7.03, 13.82], [-0.0, 6.02, 15.41], [1.68, 7.02, 17.13], [6.92, 2.0, 7.51], [6.93, 0.0, 9.17], [6.93, 2.01, 10.82], [8.69, 0.95, 13.78], [6.95, 0.03, 15.47], [8.74, 1.0, 17.19], [5.19, 5.0, 7.51], [5.19, 3.0, 9.17], [5.19, 5.01, 10.82], [6.93, 4.0, 13.76], [5.18, 3.0, 15.38], [6.95, 4.0, 17.03], [3.46, 8.01, 7.51], [3.46, 6.01, 9.17], [3.46, 8.01, 10.82], [5.17, 7.03, 13.81], [3.46, 6.01, 15.49], [5.26, 7.01, 17.11], [-0.66, 5.62, 30.69], [-2.19, 8.26, 30.89], [-3.27, 6.53, 28.97], [-1.83, 4.04, 28.92], [-0.66, 5.61, 27.04], [-2.09, 8.09, 27.05], [-3.27, 6.54, 25.16], [-1.84, 4.04, 25.16], [-0.66, 5.63, 23.31], [-2.1, 8.12, 23.25], [-3.27, 6.55, 21.36], [-1.77, 4.1, 21.39], [-0.51, 5.5, 19.27], [-2.16, 8.11, 19.45], [0.38, 0.21, 30.69], [-1.15, 2.86, 30.89], [8.17, 1.13, 28.97], [4.41, 7.64, 28.92], [0.38, 0.21, 27.04], [-1.05, 2.69, 27.05], [8.17, 1.14, 25.16], [4.4, 7.65, 25.16], [0.39, 0.21, 23.28], [-1.04, 2.71, 23.27], [8.17, 1.15, 21.42], [4.44, 7.68, 21.39], [0.36, 0.08, 19.27], [-1.14, 2.76, 19.51], [6.62, 3.81, 30.69], [5.09, 6.46, 30.89], [4.01, 4.73, 28.97], [5.45, 2.23, 28.92], [6.62, 3.81, 27.04], [5.19, 6.29, 27.05], [4.01, 4.74, 25.16], [5.44, 2.24, 25.16], [6.63, 3.8, 23.27], [5.19, 6.3, 23.28], [3.99, 4.74, 21.41], [5.39, 2.23, 21.39], [6.69, 3.74, 19.63], [5.14, 6.3, 19.55], [2.46, 7.42, 30.69], [6.13, 1.06, 30.89], [-0.15, 8.34, 28.97], [1.29, 5.84, 28.92], [2.46, 7.41, 27.04], [6.23, 0.88, 27.05], [-0.15, 8.34, 25.16], [1.28, 5.85, 25.16], [2.47, 7.4, 23.27], [6.21, 0.89, 23.27], [-0.17, 8.34, 21.33], [1.23, 5.83, 21.39], [2.49, 7.36, 19.62], [6.22, 1.0, 19.53], [3.5, 2.01, 30.69], [1.97, 4.66, 30.89], [0.89, 2.93, 28.97], [2.33, 0.43, 28.92], [3.5, 2.01, 27.04], [2.07, 4.49, 27.05], [0.89, 2.94, 25.16], [2.32, 0.44, 25.16], [3.48, 2.0, 23.27], [2.05, 4.49, 23.27], [0.89, 2.93, 21.33], [2.28, 0.47, 21.3], [3.56, 1.87, 19.3], [2.08, 4.58, 19.51]], "relaxed_positions_A": [[-0.01, 2.0, 7.51], [10.39, 0.0, 9.17], [-0.01, 2.01, 10.82], [1.72, 1.0, 13.78], [0.02, 0.01, 15.47], [1.79, 1.08, 17.13], [-1.74, 5.0, 7.51], [8.66, 3.0, 9.17], [-1.74, 5.01, 10.82], [-0.0, 4.0, 13.75], [8.69, 2.96, 15.39], [-0.01, 4.0, 17.04], [-3.48, 8.01, 7.51], [6.93, 6.01, 9.17], [-3.47, 8.01, 10.82], [-1.73, 6.98, 13.74], [-3.44, 5.98, 15.39], [-1.76, 6.96, 17.1], [3.46, 2.0, 7.51], [3.46, 0.0, 9.17], [3.46, 2.01, 10.82], [5.2, 0.97, 13.77], [-1.76, 8.95, 15.38], [5.11, 0.99, 17.05], [1.72, 5.0, 7.51], [1.73, 3.0, 9.17], [1.73, 5.01, 10.82], [3.46, 4.03, 13.78], [1.73, 3.03, 15.4], [3.46, 3.95, 17.14], [-0.01, 8.01, 7.51], [-0.01, 6.01, 9.17], [-0.01, 8.01, 10.82], [1.75, 7.0, 13.82], [-0.01, 6.0, 15.41], [1.69, 7.02, 17.12], [6.92, 2.0, 7.51], [6.93, 0.0, 9.17], [6.93, 2.01, 10.82], [8.69, 0.95, 13.8], [6.93, 0.0, 15.45], [8.73, 0.97, 17.18], [5.19, 5.0, 7.51], [5.19, 3.0, 9.17], [5.19, 5.01, 10.82], [6.94, 3.96, 13.76], [5.18, 2.98, 15.38], [6.94, 3.96, 17.04], [3.46, 8.01, 7.51], [3.46, 6.01, 9.17], [3.46, 8.01, 10.82], [5.18, 7.0, 13.83], [3.45, 5.98, 15.48], [5.28, 6.96, 17.11], [-0.68, 5.65, 30.78], [-2.2, 8.3, 30.98], [-3.29, 6.57, 29.06], [-1.84, 4.07, 29.01], [-0.67, 5.65, 27.13], [-2.1, 8.13, 27.14], [-3.29, 6.58, 25.25], [-1.85, 4.08, 25.25], [-0.66, 5.64, 23.37], [-2.11, 8.14, 23.34], [-3.29, 6.59, 21.44], [-1.79, 4.12, 21.45], [-0.53, 5.48, 19.31], [-2.14, 8.13, 19.53], [0.36, 0.25, 30.78], [-1.16, 2.89, 30.98], [8.15, 1.17, 29.06], [4.4, 7.67, 29.01], [0.37, 0.24, 27.13], [-1.06, 2.72, 27.14], [8.15, 1.17, 25.25], [4.39, 7.68, 25.25], [0.39, 0.23, 23.34], [-1.06, 2.73, 23.36], [8.15, 1.19, 21.49], [4.42, 7.72, 21.43], [0.39, 0.13, 19.32], [-1.12, 2.78, 19.58], [6.6, 3.85, 30.78], [5.08, 6.5, 30.98], [3.99, 4.77, 29.06], [5.44, 2.27, 29.01], [6.61, 3.85, 27.13], [5.18, 6.32, 27.14], [3.99, 4.78, 25.25], [5.43, 2.28, 25.25], [6.62, 3.83, 23.35], [5.17, 6.35, 23.35], [3.98, 4.79, 21.45], [5.38, 2.26, 21.46], [6.68, 3.76, 19.68], [5.14, 6.35, 19.55], [2.44, 7.45, 30.78], [6.12, 1.09, 30.98], [-0.17, 8.37, 29.06], [1.28, 5.87, 29.01], [2.45, 7.45, 27.13], [6.22, 0.92, 27.14], [-0.17, 8.38, 25.25], [1.27, 5.88, 25.25], [2.46, 7.43, 23.34], [6.2, 0.92, 23.36], [-0.18, 8.39, 21.41], [1.22, 5.87, 21.45], [2.47, 7.38, 19.65], [6.22, 1.03, 19.59], [3.48, 2.05, 30.78], [1.96, 4.7, 30.98], [0.87, 2.97, 29.06], [2.32, 0.47, 29.01], [3.49, 2.05, 27.13], [2.06, 4.52, 27.14], [0.87, 2.98, 25.25], [2.31, 0.48, 25.25], [3.48, 2.02, 23.35], [2.05, 4.52, 23.36], [0.87, 2.97, 21.43], [2.28, 0.49, 21.38], [3.59, 1.87, 19.33], [2.05, 4.58, 19.58]], "largest_force_eV_per_A": 0.019}, "run_times": ["structure search with the learned potential PET-MAD and D3 (124 atoms): 142 s on 16 vCPUs (AMD EPYC).", "r²SCAN+rVV10 relaxation of a slab in our DFT code, 3 runs (54 to 124 atoms): 44 to 298 s each on 16 vCPUs (Intel Xeon).", "r²SCAN+rVV10 single point of a slab in our DFT code, 3 runs (54 to 124 atoms): 33 to 398 s each on 16 vCPUs (AMD EPYC, Intel Xeon)."]}